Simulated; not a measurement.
{"formula": "Ba2V3F12", "space_group": "P-1", "property": "electric field gradients and quadrupole couplings", "method": {"name": "r²SCAN+U (U = 1 eV on V)", "program": "dft", "known_error": "In our tests on 74 crystals, none a known magnet or with a U, 83 quadrupole couplings lay typically 10% from the measured ones, but small ones can be far off, and in four salts with nearly degenerate d orbitals Fe's Mössbauer splittings were mostly 1.6 to 3 times too large."}, "notes": ["The gradients are for atoms at rest. Vzz is the tensor's principal value of largest size. A coupling is the size of eQVzz/h, for the isotope's tabulated quadrupole moment Q (Stone, IAEA, INDC(NDS)-0833, 2021). A site's number counts its element's sites in the structure's order.", "The gradients are those of the magnetic state, whose order, uneven filling of the orbitals or slight distortion can give a site a gradient or an asymmetry that the structure's symmetry forbids. Where it makes a site's atoms differ, the largest is given. An NQR line leaves out the hyperfine field of that order, which would split it.", "The remaining notes are on the crystal's structure and ground state.", "In our tests on five chlorides and bromides, the gap in r²SCAN with a U was up to 1.5 eV too narrow. We have tested no fluoride, whose gap may be several eV too narrow.", "r²SCAN+U can choose the wrong magnetic order, or give one to a crystal that really has none."], "caution": "Some of these results are doubtful; see the notes after them.", "values": {"sites": {"Ba": {"Vzz_1e21_V_per_m2": -4.9, "asymmetry": 0.04, "isotope": "137Ba", "quadrupole_coupling_size_MHz": 28.0, "highest_NQR_line_MHz": 14.0}, "V1": {"Vzz_1e21_V_per_m2": -8.31, "asymmetry": 0.54, "Vzz_axis": "towards a neighbouring F", "isotope": "51V", "quadrupole_coupling_size_MHz": 10.5, "highest_NQR_line_MHz": 2.17}, "V2": {"Vzz_1e21_V_per_m2": 4.53, "asymmetry": 0.43, "Vzz_axis": "at 85° to its shortest bond (to F)", "isotope": "51V", "quadrupole_coupling_size_MHz": 5.69, "highest_NQR_line_MHz": 1.2}, "F1": {"Vzz_1e21_V_per_m2": 5.95, "asymmetry": 0.98}, "F2": {"Vzz_1e21_V_per_m2": 6.64, "asymmetry": 0.18}, "F3": {"Vzz_1e21_V_per_m2": -3.23, "asymmetry": 0.93}, "F4": {"Vzz_1e21_V_per_m2": 3.69, "asymmetry": 0.6}, "F5": {"Vzz_1e21_V_per_m2": 6.96, "asymmetry": 0.77}, "F6": {"Vzz_1e21_V_per_m2": 5.09, "asymmetry": 0.67}}}, "structure": {"cell": {"a": 5.351, "b": 6.964, "c": 7.545, "alpha": 63.71, "beta": 69.87, "gamma": 73.81}, "sites": [["Ba", "2i", 0.2088, 0.2938, 0.2597], ["V", "1a", 0, 0, 0], ["V", "2i", 0.441, 0.7218, 0.3348], ["F", "2i", 0.0252, 0.7162, 0.012], ["F", "2i", 0.0943, 0.8849, 0.2576], ["F", "2i", 0.2502, 0.4643, 0.5417], ["F", "2i", 0.3051, 0.8495, 0.5419], ["F", "2i", 0.3869, 0.0118, 0.8483], ["F", "2i", 0.4774, 0.4125, 0.862]], "relaxed_in": "r²SCAN+U (U = 1 eV on V)", "starting_structure": "a guess, made by putting other elements into another crystal's structure, and relaxing or resizing it with learned potentials"}, "ground_state": {"method": "r²SCAN+U", "program": "dft", "energy_above_hull_meV_per_atom": 10, "magnetic_order": "ferromagnetic", "kind_of_order_is_decided_in_this_method": false}, "notes_on_the_results": {"notes": ["By Löwdin's projections, V1's d orbitals hold 3.09 electrons, and dxy + dx²−y² − (dxz + dyz)/2 − dz² is −0.72, with z along the axis of Vzz; V2's d orbitals hold 3.28 electrons, and dxy + dx²−y² − (dxz + dyz)/2 − dz² is +0.13, with z along the axis of Vzz. These counts move charge from anions to cations, so they compare only between sites with like neighbours, and to about 0.03 electron. A positive imbalance makes Vzz more positive, but uneven p orbitals, which aren't counted, often outweigh it.", "Where the asymmetry is near 1, Vzz's sign and axis say little.", "The remaining notes are on the crystal's structure and ground state.", "The magnetic order is undecided, since the lowest states are too close to rank with confidence.", "The electrons with a U may settle in several states, and this is the lowest that a search found in this cell."]}, "run_times": {"this_property": ["r²SCAN+U single point with electric field gradients (17 atoms, 210 k-points, spin-polarised): 52 s on 16 vCPUs (AMD EPYC).", "r²SCAN+U single point (17 atoms, 210 k-points, spin-polarised): 64 s on 16 vCPUs (AMD EPYC).", "Together these used 31 vCPU-minutes."]}}